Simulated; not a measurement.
{"formula": "ZrPt3", "space_group": "Pm-3m", "property": "surface energy and work function", "of": {"face": "(1 1 0)", "termination": "half a plane of ZrPt, with 2 Pt at 1.42 Å beneath it as cut"}, "method": {"name": "r²SCAN on a slab", "program": "dft", "known_error": "In our r²SCAN tests, work functions were 0.2 eV too low on average and up to 0.7 (37 faces of 16 crystals), and five elements' mean surface energies within 21% of measurement; compounds' are untested."}, "notes": ["The surface stress is rough: in our test on one face of a metal, it went from 0.8 to 1.9 N/m with the mesh and the thickness.", "The cut leaves half of one plane on each side, and a face that ends in a whole plane can have very different values.", "The cut breaks 26.2 Pt–Pt (2.84 Å) and 26.2 Zr–Pt (2.84 Å) bonds per nm², for the two new faces together.", "The slab is bare and stoichiometric. A learned potential (PET-OMat) chose its cut and starting positions, from which r²SCAN relaxed it. A reconstruction may have been missed, and no other thickness was tried.", "The values leave out spin–orbit coupling.", "The remaining notes are on the crystal's structure and ground state.", "A real form can lie above another if it is made at high pressure or temperature. DFT can also misrank two forms, as r²SCAN puts rutile above anatase, and hcp Co above bcc."], "caution": "The crystal's structure or ground state is in some doubt; see the notes after the results.", "structure": {"cell": {"a": 4.022}, "sites": [["Zr", "1a", 0, 0, 0], ["Pt", "3c", 0, 0.5, 0.5]], "relaxed_in": "r²SCAN", "starting_structure": "a measured one from the Crystallography Open Database", "slab": {"atoms": 48, "thickness_A": 17.1, "surface_cell": {"a": 5.69, "b": 8.04, "gamma": 90.0}}}, "values": {"surface_energy_J_per_m2": 2.29, "work_function_eV": 4.4, "tensile_surface_stress_averaged_over_directions_N_per_m": 3.0, "outer_atoms_move_out_from_slab_middle_A": {"Zr": -0.22, "Pt": -0.16}}, "ground_state": {"method": "r²SCAN", "program": "dft", "energy_above_hull_meV_per_atom": 14, "magnetic_order": "none"}, "notes_on_the_results": {"notes": ["Another cut of this face gives 2.37 J/m², as the mean of its two sides.", "Another cut of this face gives 2.28 J/m².", "The remaining notes are on the crystal's structure and ground state.", "The crystal lies 14 meV per atom above another structure of this formula, one from the Materials Project in space group P6_3/mmc."]}, "run_times": {"this_property": ["The learned potential PET-OMat, first guess at the structure, which DFT may not use (4 atoms): 8 s on 4 vCPUs (Intel Xeon).", "The learned potential PET-OMat, screening and relaxations of candidate slabs, 3 runs (at most 112 atoms): from 23 s (1 face) to 59 s (8 faces) on 16 vCPUs (AMD EPYC), summing to 1.8 min.", "r²SCAN relaxation in a fixed cell (28 atoms, 49 k-points, cell with vacuum, 5 steps): 96 s on 4 vCPUs (Intel Xeon).", "r²SCAN single point, 2 runs: 32 s (4 atoms, 2,800 k-points) and 40 s (28 atoms, 100 k-points, cell with vacuum) on 4 vCPUs.", "r²SCAN relaxation in a fixed cell, 5 runs (cell with vacuum): from 18 s (16 atoms, 81 k-points, 5 steps) to 56 s (48 atoms, 35 k-points, 6 steps) on 16 vCPUs (AMD EPYC), summing to 3.1 min.", "r²SCAN single point, 5 runs: from 20 s (4 atoms, 3,332 k-points) to 83 s (16 atoms, 196 k-points, cell with vacuum) on 4 vCPUs, summing to 4.1 min.", "r²SCAN single point, 4 runs (cell with vacuum): from 45 s (24 atoms, 140 k-points) to 75 s (48 atoms, 70 k-points) on 16 vCPUs (AMD EPYC), summing to 4.0 min.", "Together these used 2.9 vCPU-hours.", "These runs were for 6 cuts of its faces together."]}}